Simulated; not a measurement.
{"formula": "Ca8LaPd6", "space_group": "R-3", "property": "Bader charges", "method": {"name": "r²SCAN, with Bader's analysis of the density", "program": "our DFT code", "known_error": "In our tests on over 100 crystals, our DFT code's and VASP's mean charges of an element differed by 0.01 e in the median, and by about 0.3 e at most, in perchlorates, where our DFT code's match a calculation with all the electrons."}, "notes": ["A Bader charge is not an oxidation state: in a salt it's usually smaller, and in an alloy it also counts how the atoms share the space.", "Our own script averages the atoms' charges, and gives any maximum of the density on a bond between two like atoms of a non-metal or metalloid to those atoms.", "Electrons between the atoms, as in an electride, count as an atom's unless the density has a maximum there."], "values": {"mean_charges_e": {"Ca": 1.28, "La": 1.33, "Pd": -1.92}, "mean_basin_volumes_Å3": {"Ca": 16.5, "La": 24.3, "Pd": 39.9}}, "structure": {"cell": {"a": 8.633, "c": 18.393}, "sites": [["Ca", "6c", 0, 0, 0.3455], ["Ca", "18f", 0.0134, 0.3112, 0.2203], ["La", "3a", 0, 0, 0], ["Pd", "18f", 0.0018, 0.323, 0.0513]], "relaxed_in": "r²SCAN", "starting_structure": "a calculated one from the Alexandria database"}, "ground_state": {"method": "r²SCAN", "program": "our DFT code", "energy_above_hull_meV_per_atom": 46, "magnetic_order": "none"}, "run_times": {"this_property": ["Our DFT code, r²SCAN single point with Bader charges (15 atoms, 324 k-points): 17 s on 16 vCPUs (AMD EPYC)."]}}